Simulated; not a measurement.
{"film": "borophosphosilicate glass with three B and two P to 14 Si", "gas": "H₂", "method": "Plane-wave PAW DFT in VASP 6.6.1, at Γ, in fixed periodic cells with one neutral molecule or atom of the gas. The learned potential PET-MAD-S 1.6, with D3, proposed the sites and paths, and chose the optimiser's steps. Any structure here was then relaxed on r²SCAN+rVV10's own forces, with a cutoff of 400 eV and VASP's standard PAW datasets for most non-metals. Those settings also gave the vibrations, and leave multiple bonds such as N₂'s about 1% too long. Energies are single points at those structures, with more accurate datasets and a cutoff of 600 eV, in r²SCAN+rVV10, rev-vdW-DF2, PBE0-D3(BJ) and r²SCAN. The last lacks long-range dispersion, and any of them may prefer another site or path than the first's. Spin is assumed to be absent. Energies have no zero-point or thermal term, unless they say so.", "cells": "The film is modelled by 5 periodic cells, with no surface, which were chosen from 12 for a low energy and a wide gap. Each was built from chosen groups, with no dangling bond, by Wooten, Winer and Weaire's bond switching on our own rough springs, at a chosen 2.18 g/cm³, so its chemistry is assumed, and a deposited film has more defects. The learned potential PET-MAD-S 1.6 then relaxed each, with or without a brief anneal, and kept whichever of 40 or more local disturbances lowered it, and r²SCAN+rVV10 relaxed it to zero stress. This case tried 5 of them, with their atoms relaxed again in VASP.", "check_against_measurements": "This case has no verdict of its own. r²SCAN+rVV10's medians, with zero-point energy, were compared with measurements by marks that were set beforehand. For He, Ne, H₂, O₂, Ar and N₂ in plain, melt-quenched amorphous SiO₂ they're 0.07 eV from silica glass's heats of solution on average, and five bind too strongly. That passes the mark of 0.1 eV, but is 64% of their mean size, so it shows little more than that they're small. SiO₂ of ordinary density that was built by bond switching does the same.", "known_errors": "These are in r²SCAN+rVV10, with percentages of the values' mean size. A case's cells scatter by 0.12 eV (33%) on average, as a standard deviation, so a median of five is itself rough. In cells of 22 films, nearly all of light elements, eight k-points, relaxing at the final settings, or single points in a second code (our DFT code) each moved the value by at most 0.006 eV (under 2%) on average, as did eight copies of the cell with one molecule, in the learned potential. A harder search from another seed found a site more than 0.05 eV lower in 1 of 30 cells, by 0.38 eV (57% of that one).", "film_alone": {"atoms_in_a_cell": {"Si": 28, "B": 6, "P": 4, "O": 75}, "density_g_per_cm3": 2.26, "median_gap_at_Γ_eV": {"r²SCAN+rVV10": 5.76, "rev-vdW-DF2": 5.02, "PBE0-D3(BJ)": 7.77, "r²SCAN": 5.89}}, "definitions": "A cell's energy of solution is that of moving one molecule or atom from the vacuum to the lowest site found in that cell, and is negative where it binds. The gas has to stay whole, with no new covalent bond, though it may bind to a metal's ion, and H₂O, NH₃, HF and H₂ to any cation. The potential relaxed it from dozens of starts in each cell, and r²SCAN+rVV10 from the lowest few of those. A real film also has rare sites that cells so small lack, which could hold the first of a gas more tightly. The gas's vibrations are harmonic, with the film held. One whose force constant is negative or under 0.05 eV/Å² is listed as soft, and is raised to that wherever it's used. The film's strain energy is that of its atoms as they stand, with the gas taken away, minus the relaxed film's. Two of the film's atoms count as bonded up to 0.33 Å beyond their covalent radii's sum, but not a metal to a metal, Si or Ge, nor two cations that only share an edge. A bond is listed as broken or made only if their distance also changes by more than 0.5 Å.", "cells_with_a_value": 5, "free_gas_in_r²SCAN+rVV10": {"bonds_Å": [0.742], "wavenumbers_per_cm": [4400]}, "median_energy_of_solution_eV": {"r²SCAN+rVV10": -0.13, "rev-vdW-DF2": -0.14, "PBE0-D3(BJ)": -0.15, "r²SCAN": -0.05}, "methods_with_dispersion_agree": {"on_the_sign": true, "spread_eV": 0.02, "as_a_percent_of_r²SCAN+rVV10's": 15}, "r²SCAN+rVV10's_median_with_the_gas's_zero-point_energy_eV": -0.07, "by_cell": {"cell 1": {"energy_above_the_free_gas_eV": {"r²SCAN+rVV10": -0.12, "rev-vdW-DF2": -0.14, "PBE0-D3(BJ)": -0.14, "r²SCAN": -0.03}, "r²SCAN+rVV10": {"zero-point_energy_above_the_free_gas's_eV": 0.06, "gas's_wavenumbers_per_cm": ["soft", 170, 190, 250, 270, 4350], "gas's_bonds_Å": [0.747], "nearest_contacts_Å": "H···O 2.73, H···O 2.84, H···O 3.00, H···O 3.02, H···O 3.06, H···O 3.12", "gas's_Bader_charge": 0.0, "from_its_centre_to_the_untouched_film's_nearest_atom_Å": 2.98, "film's_largest_move_Å": "O 0.02", "film's_strain_energy_eV": 0.0, "film's_bonds_changed": "none", "gas's_atoms_from_its_centre_Å": "H -0.21 -0.21 0.22; H 0.21 0.21 -0.22", "film's_atoms_within_4_Å_of_that_centre": "O 1.74 -2.30 -0.85; O -0.81 0.87 2.78; O 1.43 2.25 -1.56; O -2.00 -0.39 -2.35; O 2.23 2.19 0.84; O -3.25 0.03 -0.05; O 1.76 0.52 2.87; O -0.31 -3.53 -0.10; Si 0.37 0.13 3.60; P 1.94 3.04 -0.45; O 2.08 -2.39 2.13; Si -3.44 -0.37 -1.62; O 3.71 -0.51 -1.13; O 0.19 -1.48 3.63; Si 2.68 1.73 2.33; P -3.68 -0.04 1.45; P 1.05 -3.71 -0.86; Si -1.21 -0.59 -3.75"}}, "cell 2": {"energy_above_the_free_gas_eV": {"r²SCAN+rVV10": -0.13, "rev-vdW-DF2": -0.14, "PBE0-D3(BJ)": -0.15, "r²SCAN": -0.05}, "r²SCAN+rVV10": {"zero-point_energy_above_the_free_gas's_eV": 0.06, "gas's_wavenumbers_per_cm": ["soft", 130, 200, 260, 300, 4340], "gas's_bonds_Å": [0.747], "nearest_contacts_Å": "H···O 2.74, H···O 3.02, H···O 3.09, H···O 3.12, H···O 3.13, H···O 3.14", "gas's_Bader_charge": 0.0, "from_its_centre_to_the_untouched_film's_nearest_atom_Å": 3.09, "film's_largest_move_Å": "O 0.03", "film's_strain_energy_eV": 0.0, "film's_bonds_changed": "none", "gas's_atoms_from_its_centre_Å": "H -0.34 0.08 -0.13; H 0.34 -0.08 0.13", "film's_atoms_within_4_Å_of_that_centre": "O -2.13 1.15 -1.91; O -0.99 -2.72 1.19; O -2.64 -0.69 1.67; O -0.80 3.09 0.41; O 1.24 2.77 -1.15; O -0.44 -0.18 -3.25; O 1.51 -2.46 1.79; O 1.64 2.63 1.43; Si 0.78 3.35 0.26; P -1.33 1.10 -3.13; Si -2.14 -2.13 2.16; O -3.07 1.89 1.07; Si 0.37 -3.53 1.45; Si 1.25 2.57 -2.74; O -0.26 2.24 -3.28"}}, "cell 3": {"energy_above_the_free_gas_eV": {"r²SCAN+rVV10": -0.16, "rev-vdW-DF2": -0.16, "PBE0-D3(BJ)": -0.18, "r²SCAN": -0.06}, "r²SCAN+rVV10": {"zero-point_energy_above_the_free_gas's_eV": 0.06, "gas's_wavenumbers_per_cm": ["soft", 190, 210, 230, 330, 4340], "gas's_bonds_Å": [0.747], "nearest_contacts_Å": "H···O 2.73, H···O 2.74, H···O 2.85, H···O 3.04, H···O 3.04, H···O 3.05", "gas's_Bader_charge": 0.01, "from_its_centre_to_the_untouched_film's_nearest_atom_Å": 3.06, "film's_largest_move_Å": "O 0.05", "film's_strain_energy_eV": 0.0, "film's_bonds_changed": "none", "gas's_atoms_from_its_centre_Å": "H 0.20 -0.08 -0.31; H -0.20 0.08 0.31", "film's_atoms_within_4_Å_of_that_centre": "O -0.76 -0.28 2.97; O 2.34 -0.66 -1.90; O 1.85 -2.34 0.89; O -0.20 2.18 2.23; O -0.10 2.30 -2.18; O -2.03 2.42 -0.35; O -0.94 -2.34 -2.20; O 2.30 2.06 1.41; Si -0.75 3.18 -0.99; O 0.44 3.45 0.06; Si 0.98 3.00 1.51; O 3.04 1.41 -1.03; O 3.53 -0.28 0.91; Si 3.40 1.28 0.54; Si 0.69 -3.40 1.26; O -2.61 -1.82 1.89; O -0.28 -2.81 2.41; Si -1.36 -1.76 2.97; B 3.09 0.46 -2.01; O -0.15 -3.72 -0.09; Si -0.39 1.20 3.50; Si 2.93 -1.52 1.75; O -3.08 -0.83 -2.09; O -3.82 -0.25 0.43; O 2.19 -0.91 3.04; Si -0.02 -3.56 -1.69"}}, "cell 4": {"energy_above_the_free_gas_eV": {"r²SCAN+rVV10": -0.13, "rev-vdW-DF2": -0.14, "PBE0-D3(BJ)": -0.15, "r²SCAN": -0.05}, "r²SCAN+rVV10": {"zero-point_energy_above_the_free_gas's_eV": 0.06, "gas's_wavenumbers_per_cm": ["soft", "soft", 150, 240, 330, 4350], "gas's_bonds_Å": [0.746], "nearest_contacts_Å": "H···B 2.84, H···O 2.88, H···O 2.90, H···O 2.90, H···O 3.18, H···O 3.21", "gas's_Bader_charge": 0.0, "from_its_centre_to_the_untouched_film's_nearest_atom_Å": 2.86, "film's_largest_move_Å": "O 0.02", "film's_strain_energy_eV": 0.0, "film's_bonds_changed": "none", "gas's_atoms_from_its_centre_Å": "H -0.17 -0.33 -0.01; H 0.17 0.33 0.01", "film's_atoms_within_4_Å_of_that_centre": "B 2.36 -0.89 1.34; O 2.60 0.45 1.55; O -0.31 2.67 -1.63; O 2.79 -1.47 0.19; O -2.71 -1.17 -1.13; O 1.68 -1.63 2.26; O -1.95 0.88 -2.54; O -2.56 2.17 -0.29; Si -1.88 2.28 -1.73; O -2.25 1.53 2.15; O 1.35 1.23 -3.12; Si -2.39 -0.65 -2.63; O -1.28 -1.65 -3.24; O 3.35 0.06 -1.96; Si 0.77 2.71 -2.84"}}, "cell 5": {"energy_above_the_free_gas_eV": {"r²SCAN+rVV10": -0.15, "rev-vdW-DF2": -0.14, "PBE0-D3(BJ)": -0.16, "r²SCAN": -0.06}, "r²SCAN+rVV10": {"zero-point_energy_above_the_free_gas's_eV": 0.08, "gas's_wavenumbers_per_cm": ["soft", 170, 310, 320, 420, 4310], "gas's_bonds_Å": [0.749], "nearest_contacts_Å": "H···O 2.51, H···B 2.80, H···O 2.87, H···O 2.90, H···O 2.95, H···P 3.11", "gas's_Bader_charge": 0.0, "from_its_centre_to_the_untouched_film's_nearest_atom_Å": 2.75, "film's_largest_move_Å": "O 0.08", "film's_strain_energy_eV": 0.0, "film's_bonds_changed": "none", "gas's_atoms_from_its_centre_Å": "H 0.16 0.18 0.29; H -0.16 -0.18 -0.29", "film's_atoms_within_4_Å_of_that_centre": "O -2.31 -1.27 -1.00; B 2.28 1.33 -1.16; O 2.95 0.78 -0.08; O 1.55 2.45 -0.98; O 2.37 -1.25 1.51; O -2.53 -1.36 1.59; P -3.13 -0.99 0.17; Si 3.21 -0.81 0.17; O -0.68 2.19 -2.42; O 2.79 -1.56 -1.20; O 2.35 0.71 -2.39; O -3.50 0.53 0.38; Si 0.29 3.23 -1.66; O 0.12 -2.33 -2.84; O -0.69 -3.60 -0.51"}}}, "run_times": ["r²SCAN+rVV10 relaxation and vibrations of the free gas, in VASP (2 atoms): 198 s on 16 vCPUs (AMD EPYC).", "single points in r²SCAN+rVV10, then rev-vdW-DF2, then r²SCAN, then PBE0-D3(BJ), in VASP, 16 runs (2 to 115 atoms): 162 to 1,775 s each on 16 vCPUs (AMD EPYC, Intel Xeon).", "r²SCAN+rVV10 relaxation of the film alone, in VASP, 8 runs (113 atoms): 315 to 2,632 s each on 16 vCPUs (AMD EPYC, Intel Xeon).", "the search for sites and paths with the learned potential PET-MAD-S 1.6, 5 runs (115 atoms): 2,344 to 5,015 s each on 16 vCPUs (AMD EPYC).", "r²SCAN+rVV10 relaxation of the gas at a site, in VASP, 20 runs (115 atoms): 168 to 596 s each on 16 vCPUs (AMD EPYC, Intel Xeon).", "r²SCAN+rVV10 search for the saddle at a top, in VASP, 22 runs (115 atoms): 372 to 2,004 s each on 16 vCPUs (AMD EPYC, Intel Xeon).", "r²SCAN+rVV10 relaxations from both sides of the highest top, in VASP, 5 runs (115 atoms): 711 to 1,421 s each on 16 vCPUs (AMD EPYC, Intel Xeon).", "single points in r²SCAN+rVV10, in VASP, 10 runs (113 atoms): 255 to 494 s each on 16 vCPUs (AMD EPYC, Intel Xeon).", "r²SCAN+rVV10 vibrations of the gas in the held film, in VASP, 10 runs (115 atoms): 524 to 1,098 s each on 16 vCPUs (AMD EPYC, Intel Xeon)."]}